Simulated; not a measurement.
{"formula": "FrLiPbO3", "space_group": "P2_1/m", "property": "relaxed structure and formation energy", "method": {"name": "r²SCAN", "program": "dft", "known_error": "On oxides and halides in our tests, it missed measured formation enthalpies by 0.07 eV per atom and volumes by 1% on average."}, "notes": ["A learned potential took the relaxation's first steps, and DFT finished it. No distortion of lower symmetry was looked for, except any that an order of spins or orbitals brings, so the crystal may be unstable against one.", "The values with spin–orbit coupling rest on a further run, with no atom moved. All the others leave it out. In our tests on four compounds of Pb, formation energies lay 0.12 eV per atom below measured enthalpies on average without the coupling, and 0.03 below with it.", "The hull is built from a list of measured and predicted phases of these elements, in the same method. Most of those were relaxed by a learned potential and then loosely by DFT, which in a few left the potential's cell as it was.", "A label such as O1 counts that element's sites, in the structure's order.", "The formation energy is relative to bcc Fr (a calculated form, as the solid has never been made), bcc Li, fcc Pb and O₂ molecules.", "Our list of phases has no other structure of this formula, so none was compared.", "Nearly all the compounds of Fr from which the hull is built are copies of like elements' compounds, so a missing competing phase is likelier than usual.", "Francium has no stable isotope, so this crystal is radioactive.", "The gap in r²SCAN is typically 20 to 30% too narrow, by our tests."], "structure": {"cell": {"a": 7.892, "b": 3.549, "c": 8.249, "beta": 113.99}, "sites": [["Fr", "2e", 0.2311, 0.25, 0.2711], ["Li", "2e", 0.0789, 0.25, 0.5948], ["Pb", "2e", 0.6851, 0.25, 0.1469], ["O", "2e", 0.1443, 0.25, 0.8553], ["O", "2e", 0.5154, 0.25, 0.865], ["O", "2e", 0.8247, 0.25, 0.4239]], "relaxed_in": "r²SCAN", "before_relaxation": {"source": "a guess, made by putting other elements into another crystal's structure, with its cell estimated from like compounds, by learned potentials and a fit to DFT's volumes", "space_group": "P2_1/m", "cell": {"a": 7.974, "b": 3.536, "c": 8.205, "beta": 113.06}, "sites": [["Fr", "2e", 0.2275, 0.25, 0.2684], ["Li", "2e", 0.0773, 0.25, 0.5934], ["Pb", "2e", 0.6837, 0.25, 0.1494], ["O", "2e", 0.1446, 0.25, 0.8575], ["O", "2e", 0.5176, 0.25, 0.8625], ["O", "2e", 0.8246, 0.25, 0.4294]]}}, "values": {"formation_energy_eV_per_atom": -1.423, "energy_above_hull_meV_per_atom": 12, "band_gap_eV": 1.66, "gap_is_direct": false, "least_direct_gap_eV": 1.79, "density_g_per_cm3": 7.63, "volume_Å3_per_atom": 17.59, "magnetic_order": "none", "formation_energy_with_spin_orbit_eV_per_atom": -1.386, "band_gap_with_spin_orbit_eV": 1.66, "least_direct_gap_with_spin_orbit_eV": 1.78, "dimensions_of_bonding": 3, "is_polar": false, "nearest_neighbours_Å": {"Li–O": 1.93, "Pb–O": 2.09, "Fr–O": 3.2}, "neighbours": {"Fr": "7 O at 3.20 to 3.25 Å [1 more O at 3.89 Å]", "Li": "4 O (1 at 1.93, 2 at 1.96 and 1 at 2.00 Å) [LiO₄, with angles of 98, 105, 122 and 130°]", "Pb": "6 O at 2.09 to 2.35 Å [PbO₆ octahedron, uneven bonds, angles 78 to 105°]", "O1": "1 Li at 2.00 Å, 2 Pb at 2.23 Å and 3 Fr (1 at 3.21 and 2 at 3.24 Å)", "O2": "3 Pb (1 at 2.16 and 2 at 2.35 Å) and 2 Fr at 3.20 Å", "O3": "3 Li (1 at 1.93 and 2 at 1.96 Å), 1 Pb at 2.09 Å and 2 Fr at 3.25 Å"}, "shortest_distances_of_other_pairs_Å": {"Li–Li": 2.36, "Li–Pb": 2.82, "Fr–Li": 3.34, "Pb–Pb": 3.44, "Fr–Fr": 3.55}, "lowest_mixture_of_other_formulas": [{"formula": "Fr2PbO3", "space_group": "Cmcm", "share_of_atoms": 0.5, "formation_energy_eV_per_atom": -1.288, "structure_is_by_analogy": true}, {"formula": "Li2PbO3", "space_group": "C2/c", "share_of_atoms": 0.5, "formation_energy_eV_per_atom": -1.583, "structure_is_from": "the Materials Project"}], "energy_above_that_mixture_meV_per_atom": 12}, "notes_on_the_results": {"notes": ["Through its 4 O, Li shares edges with 2 Li and 2 Pb, and corners with 2 Li (Li–O–Li 130°) and 1 Pb. Through its 6 O, Pb shares edges with 2 Li and 4 Pb, and a corner with 1 Li. That count leaves out Fr.", "The relaxed crystal is itself among the listed phases, one built by analogy with a form of CsLiPbO₃.", "No moments survive from a start with parallel spins.", "The band gap is indirect, from a point near k = (0, 0.22, 0) to Γ. The least direct gap lies at Γ. Here k is in the reciprocal axes of the conventional cell."]}, "run_times": {"relaxation_and_ground_state": ["The learned potential PET-MAD, first guess at the structure, which DFT may not use (12 atoms): 10 s on 4 vCPUs (Intel Xeon).", "r²SCAN single point, 3 runs (12 atoms): from 17 s (32 k-points) to 91 s (48 k-points, spin-polarised) on 4 vCPUs (Intel Xeon), summing to 2.4 min.", "r²SCAN relaxation (12 atoms, 48 k-points, 11 steps): 3.0 min on 4 vCPUs (Intel Xeon).", "r²SCAN single point with band energies (12 atoms, 48 k-points, bands at 109 k-points): 8 s on 16 vCPUs (Intel Xeon).", "r²SCAN single point with band energies (12 atoms, 48 k-points, bands at 14 k-points): 24 s on 4 vCPUs (Intel Xeon).", "r²SCAN+SOC single point with band energies (12 atoms, 32 k-points, bands at 15 k-points): 42 s on 16 vCPUs (Intel Xeon).", "Together these used 37 vCPU-minutes."]}}